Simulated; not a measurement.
{"formula": "GaSn2", "space_group": "C2/m", "property": "electric field gradients and quadrupole couplings", "method": {"name": "r²SCAN", "program": "dft", "known_error": "In our tests on 74 crystals, 83 quadrupole couplings of various elements lay typically 10% from the measured ones, and within 25% four times in five, though small ones can be far off."}, "notes": ["The gradients are for atoms at rest. Vzz is the tensor's principal value of largest size. A coupling is the size of eQVzz/h, for the isotope's tabulated quadrupole moment Q (Stone, IAEA, INDC(NDS)-0833, 2021).", "Spin–orbit coupling is left out, which can move the gradients at and beside Sn. In our tests it moved some heavy elements' by next to nothing, and Bi's in Bi₂Se₃ by over half.", "The remaining notes are on the crystal's structure and ground state.", "r²SCAN puts grey tin, the reference for Sn, about 0.1 eV per atom too far below white tin, the metal (against the real difference in Mehl et al., arXiv:2010.07168). So a metal's formation energy can be about 0.1 eV too high for each Sn atom, as our fit to measured intermetallics also finds, with a wide scatter. That changes its energy above the hull only where elemental Sn is a competing phase."], "caution": "Some of these results are doubtful; see the notes after them.", "values": {"sites": {"Ga": {"Vzz_1e21_V_per_m2": 4.75, "asymmetry": 0.24, "Vzz_axis": "at 77° to its shortest bond (to Sn)", "isotope": "69Ga", "quadrupole_coupling_size_MHz": 19.6, "highest_NQR_line_MHz": 9.91}, "Sn": {"Vzz_1e21_V_per_m2": 5.55, "asymmetry": 0.54}}}, "structure": {"cell": {"a": 5.426, "b": 4.287, "c": 6.941, "beta": 113.06}, "sites": [["Ga", "2a", 0, 0, 0], ["Sn", "4i", 0.2754, 0, 0.6937]], "relaxed_in": "r²SCAN", "starting_structure": "a calculated one from the Alexandria database"}, "ground_state": {"method": "r²SCAN", "program": "dft", "energy_above_hull_meV_per_atom": 214, "magnetic_order": "none"}, "notes_on_the_results": {"notes": ["By Löwdin's projections, Ga's p orbital along the axis of Vzz holds 0.55 electrons, and the two across it 0.66 each on average. These counts move charge from anions to cations, so they compare only between sites with like neighbours, and to about 0.03 electron. In our tests an imbalance of under 0.2 electron followed the gradient poorly.", "At Sn, a coarser mesh of k-points may change the gradient by up to a quarter, or by 0.04 × 10²¹ V/m² where it is small.", "The remaining notes are on the crystal's structure and ground state.", "The crystal's relaxation moved far from the starting structure.", "Started from a learned potential's guess instead, DFT relaxes the crystal into another form, with space group P-3m1 and 25.05 Å³ per atom, which is 65 meV per atom lower, and which the energy above the hull doesn't count."]}, "run_times": {"this_property": ["r²SCAN single point with electric field gradients, 2 runs (3 atoms): 10 s (5,760 k-points) and 34 s (14,157 k-points) on 16 vCPUs (AMD EPYC).", "r²SCAN single point (3 atoms, 2,880 k-points): 43 s on 4 vCPUs (AMD EPYC).", "Together these used 15 vCPU-minutes."]}}